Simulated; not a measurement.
{"formula": "MnBC5O5Cl2", "space_group": "Fdd2", "property": "orbital make-up of the electronic states", "method": {"name": "r²SCAN+U+rVV10 (U = 1.7 eV on Mn), with Löwdin's projections of the states", "program": "our DFT code", "known_error": "In our tests on eleven compounds of Cr to Ni, VASP's U, which acts on other orbitals than our DFT code's, gave the d states 1 to 9 points more of the valence edge, in one made the lowest empty state another band's, and moved the d states' centre up by up to 0.4 eV and the anion's p down by up to 0.6 in the five where those were compared, while another choice of orbitals often changes a share by 10 to 60% of itself."}, "notes": ["Our DFT code projects the states on free atoms' orbitals, made orthogonal by Löwdin's method, and our own script averages over energy, so counts and shares are approximate.", "A shell's centre is the mean energy of the middle 80% of its filled states, over all its element's atoms, and its marks are the means around their 10% and 90% points. Its count includes its share of the bonds, so a formally empty shell has one too.", "What a shell has below the lowest energy that is counted, as in the 2s bands of N, O and F, is left out, so its count can be short.", "Energies are from the valence-band top, and states are counted down to −12 eV. A shell may have gaps between its marks, so its centre is a mean and needn't be a level. Weight in a distant band can pull a mark far out, and the centre too.", "The U lowers the filled states of the shell that it acts on and raises the empty ones, so these figures depend on its size.", "The shares of the highest filled and the lowest empty state are means over any states that are degenerate with them. Those within 0.3 eV can differ, since a flatter band nearby can outweigh that state.", "The rest of the states lies in shells that aren't named, such as most elements' outer s, or in no orbital, as between the atoms. Most metals' empty p shells aren't projected on, so their neighbours' counts and shares take in part of that weight.", "The remaining notes are on the crystal's structure and ground state.", "In our tests on oxides, the gap in r²SCAN with a U missed measured ones by 0.5 eV on average, and was about as often too wide as too narrow."], "values": {"filled_shells": {"Mn 3d": {"electrons_per_atom": 6.0, "centre_eV": -1.23, "lower_mark_eV": -5.3, "upper_mark_eV": 0.0}, "B 2p": {"electrons_per_atom": 1.6, "centre_eV": -2.95, "lower_mark_eV": -5.9, "upper_mark_eV": -0.1}, "C 2p": {"electrons_per_atom": 2.1, "centre_eV": -5.15, "lower_mark_eV": -6.9, "upper_mark_eV": -2.8}, "O 2p": {"electrons_per_atom": 4.4, "centre_eV": -5.5, "lower_mark_eV": -8.0, "upper_mark_eV": -2.9}, "Cl 3p": {"electrons_per_atom": 5.2, "centre_eV": -2.42, "lower_mark_eV": -5.6, "upper_mark_eV": -0.7}}, "shares_within_0.3_eV_of_the_valence_band_top_percent": {"Mn 3d": 50, "O 2p": 15, "Cl 3p": 14, "C 2p": 8, "B 2p": 6, "the rest": 6}, "shares_within_0.3_eV_of_the_conduction_band_bottom_percent": {"B 2p": 43, "C 2p": 21, "Cl 3p": 11, "O 2p": 9, "Mn 3d": 8, "the rest": 8}, "shares_of_the_highest_filled_state_percent": {"Cl 3p": 36, "Mn 3d": 20, "B 2p": 16, "C 2p": 7, "O 2p": 6, "the rest": 14}, "shares_of_the_lowest_empty_state_percent": {"B 2p": 41, "C 2p": 28, "O 2p": 11, "Cl 3p": 10, "Mn 3d": 2, "the rest": 8}}, "structure": {"cell": {"a": 6.55, "b": 23.412, "c": 11.868}, "sites": [["Mn", "8a", 0, 0, 0], ["B", "8a", 0, 0, 0.1766], ["C", "8a", 0, 0, 0.8453], ["C", "16b", 0.0016, 0.2152, 0.2702], ["C", "16b", 0.1231, 0.071, 0.0064], ["O", "8a", 0, 0, 0.7492], ["O", "16b", 0.0549, 0.3652, 0.2621], ["O", "16b", 0.1004, 0.0572, 0.538], ["Cl", "16b", 0.0208, 0.4371, 0.7594]], "relaxed_in": "r²SCAN+U+rVV10 (U = 1.7 eV on Mn)", "starting_structure": "a measured one from the Crystallography Open Database"}, "ground_state": {"method": "r²SCAN+U+rVV10", "program": "our DFT code", "energy_above_hull_meV_per_atom": 664, "magnetic_order": "none"}, "notes_on_the_results": {"notes": ["The remaining notes are on the crystal's structure and ground state.", "Its volume ends 6% smaller than in the measured structure from which it began. The calculation leaves out thermal and zero-point expansion."]}, "run_times": {"this_property": ["Our DFT code, r²SCAN+U+rVV10 single point with density of states (28 atoms, 5×5×5 k-mesh, 10×10×10 k-mesh for the density of states): 2.2 min on 16 vCPUs (AMD EPYC)."]}}